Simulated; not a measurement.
{"formula": "Ca2AmNbO6", "space_group": "Pc", "property": "magnetic ordering temperature, exchange couplings and magnons", "method": {"name": "r²SCAN fit to collinear orders' energies, with a classical Monte Carlo", "program": "The DFT code and UppASD 6.0.2", "known_error": "Our tests had too few crystals with such spins to give its error."}, "notes": ["These values belong to the calculated collinear order, which may well not be the real one, and another order would have others.", "The couplings are from the energies of collinear orders, with the relaxed crystal held. 17 runs were made, in cells of up to 40 atoms. The k-meshes have 36 to 72 points.", "The Curie–Weiss temperature is much rougher than an ordering temperature, and can have the wrong sign where couplings compete.", "With the same couplings, quantum spins S would have mean-field and Curie–Weiss temperatures (S + 1)/S times as large as these classical ones.", "The remaining notes are on the crystal's structure and ground state.", "Nearly all the compounds of Am from which the hull is built are copies of like elements' compounds, so a missing competing phase is likelier than usual.", "A partly filled 5f shell has several states in r²SCAN, and a calculation can end in one that is up to 0.1 eV per atom above the lowest, with another gap and another ranking of the magnetic orders. In our tests against measurement, r²SCAN bound trivalent americium too weakly, by about 0.8 eV for each Am atom, and tetravalent by 0.4. So it can make americium divalent where it really isn't.", "The ground state's moments on americium are the spins alone, without the orbital moments that spin–orbit coupling brings. In trivalent americium, the usual kind, the orbital moment cancels the spin, so americium may really have no moment.", "r²SCAN puts the filled 5f levels of americium too high and the empty ones too low, so the real gap may be much wider than r²SCAN's, as it was by 1.5 to 2 eV in our tests of three dioxides.", "The ground state's two gaps alone don't show whether spin–orbit coupling has inverted the bands.", "With spin–orbit coupling a gap in r²SCAN is usually too narrow, unless the bands are inverted, so it needn't be nearer the real one than the gap without.", "r²SCAN can choose the wrong magnetic order, or give one to a crystal that really has none."], "caution": "The crystal's structure or ground state is in some doubt; see the notes after the results.", "structure": {"cell": {"a": 5.613, "b": 5.877, "c": 9.82, "beta": 124.44}, "sites": [["Ca", "2a", 0, 0.193, 0], ["Ca", "2a", 0.2353, 0.2506, 0.7488], ["Am", "2a", 0.4686, 0.3022, 0.4901], ["Nb", "2a", 0.7353, 0.2466, 0.2484], ["O", "2a", 0.085, 0.0693, 0.3089], ["O", "2a", 0.394, 0.4113, 0.2074], ["O", "2a", 0.5104, 0.0493, 0.6833], ["O", "2a", 0.6195, 0.3023, 0.0209], ["O", "2a", 0.8446, 0.1874, 0.4819], ["O", "2a", 0.9805, 0.4749, 0.8232]], "relaxed_in": "r²SCAN", "starting_structure": "a guess, made by putting other elements into another crystal's structure, with its cell estimated from like compounds, by learned potentials and a fit to DFT's volumes"}, "values": {"curie_temperature_K": null}, "ground_state": {"method": "r²SCAN", "program": "dft", "energy_above_hull_meV_per_atom": 22, "magnetic_order": "ferromagnetic", "kind_of_order_is_decided_in_this_method": false}, "notes_on_the_results": {"notes": ["Because of the f moments of Am, none of the figures below is given as a value.", "They are fitted to E = −Σ J e·e over pairs of unit vectors, so a positive J favours parallel spins. There are 7 couplings, out to 8.1 Å, which take in those of longer bonds. Of the couplings, 1 is too small to tell from none, and taken as none. The fit misses the energies by 0.01 meV per spin, where those energies span 5.2 meV per spin. The spins are Am 6.0 μB, by the orders' net moments. Spin–orbit coupling is left out, and the functional describes the f moments of Am badly, so what follows may be far from the truth.", "The chief couplings in meV, each with the first atom's number of such neighbours: Am–Am +1.02 (2 at 5.43 Å), +1.41 (2 at 5.46 Å), +0.41 (2 at 5.61 Å), +0.05 (2 at 5.88 Å), +0.04 (2 at 6.06 Å), +0.13 (2 at 6.09 Å).", "All of one atom's couplings add up to: Am +6.12 meV.", "In the model this order is stable against every small turn, so no spiral, canting or other order lies lower.", "In a classical Monte Carlo (UppASD) it orders at 16 K, against 24 K in mean field. The Curie–Weiss temperature is +24 K for these classical spins.", "Magnons, by UppASD's linear spin-wave theory without anisotropy: their band is 3.5 meV wide, and the stiffness D of ħω = Dq² is 7.2 meV Å², the geometric mean of three principal values that run from 2.4 to 15. That is an exchange stiffness A of 0.13 pJ/m.", "The remaining notes are on the crystal's structure and ground state.", "The magnetic order is undecided, since the lowest states are too close to rank with confidence.", "The gap depends on the order: in r²SCAN and on the same k-points, another state, with opposed spins and no net moment, has a gap that is 0.10 eV wider."]}, "run_times": {"this_property": ["r²SCAN single point, 17 runs (spin-polarised): from 55 s (40 atoms, 36 k-points) to 9.7 min (40 atoms, 40 k-points) on 16 vCPUs, summing to 42 min.", "UppASD, classical Heisenberg Monte Carlo temperature scan with the model's ground state and spin waves (2 spins and 12 couplings per cell, supercells of some thousands of spins): 16 s on 16 vCPUs (AMD EPYC).", "Together these used 11 vCPU-hours."]}}